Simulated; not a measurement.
{"formula": "PtSe2", "space_group": "P-3m1", "property": "the optical frequencies, with the atoms that move in each", "method": {"name": "lattice dynamics at Γ, starting from the crystal as relaxed in PBE0", "program": "our DFT code", "run_in": "PBE0", "as_run": ["Our DFT code calculated the vibrations at Γ by perturbation theory in PBE0, for the relaxed crystal."], "in_general": "The harmonic frequencies at the zone centre of the primitive cell are calculated in the ground state's own method and magnetic order, for a metal or an insulator. They leave out the longitudinal shift, anharmonicity and the rest of the zone, so they can't show that a crystal is stable. Against 15 or more crystals' measurements, r²SCAN's and HSE06's highest frequency was typically 2 or 3% off, more if soft. Our DFT code gives the force constants, or VASP the forces on displaced atoms, from which our own scripts take them. The scripts impose the crystal's symmetry and the acoustic sum rule, and find the modes."}, "notes": ["Our DFT code calculated the vibrations at Γ by perturbation theory in PBE0, for the relaxed crystal."], "caution": "Some of these results are doubtful; see the notes after them.", "structure": {"cell": {"a": 3.694, "c": 6.632}, "sites": [["Pt", "1a", 0, 0, 0], ["Se", "2d", "1/3", "2/3", 0.1964]], "relaxed_in": "PBE0", "starting_structure": "a measured one from the Crystallography Open Database"}, "values": {"lowest_optical_vibration_at_Γ_in_cm⁻¹": 191, "highest_vibration_at_Γ_without_the_longitudinal_shift_in_cm⁻¹": 244}, "notes_on_the_results": {"notes": ["Optical vibrations at Γ in cm⁻¹, each with the element that has the largest share of its kinetic energy: 191 (×2, 100% Se), 212 (100% Se), 233 (×2, 55% Se), 244 (55% Se). In a polar crystal these are the transverse frequencies.", "Each element's frequency in cm⁻¹, if one of its atoms moved in every primitive cell, all in step, with the other atoms held, as a root mean square over sites and directions: Pt 158 and Se 187. That leaves out the forces between an atom and its own copies, the nearest 3.7 Å away, so an atom that moved alone could be far faster. The root mean square of all the frequencies at Γ, with the three acoustic ones as zero, is 178 cm⁻¹."], "on_the_method": {"caveats": ["Its layers, chains or molecules are all but unbound in this functional, so its volume probably depends on where the relaxation stopped."]}}, "run_times": {"this_calculation": ["Our DFT code, PBE0 DFPT Γ-point phonons with their ground state (3 atoms, 375 k-points): 2.4 min on 32 vCPUs (Intel Xeon)."]}}